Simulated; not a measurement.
{"formula": "Rb5NpF9", "space_group": "Cmc2_1", "property": "electric field gradients and quadrupole couplings", "method": {"name": "r²SCAN+U (U = 1 eV on Np)", "program": "dft", "known_error": "In our tests on 74 crystals, none a known magnet or with a U, 83 quadrupole couplings lay typically 10% from the measured ones, but small ones can be far off, and in four salts with nearly degenerate d orbitals Fe's Mössbauer splittings were mostly 1.6 to 3 times too large."}, "notes": ["The gradients are for atoms at rest. Vzz is the tensor's principal value of largest size. A coupling is the size of eQVzz/h, for the isotope's tabulated quadrupole moment Q (Stone, IAEA, INDC(NDS)-0833, 2021). A site's number counts its element's sites in the structure's order.", "Spin–orbit coupling is left out, which can move the gradients at and beside Np. In our tests it moved some heavy elements' by next to nothing, and Bi's in Bi₂Se₃ by over half.", "The gradients are those of the magnetic state, whose order, uneven filling of the orbitals or slight distortion can give a site a gradient or an asymmetry that the structure's symmetry forbids. Where it makes a site's atoms differ, the largest is given. An NQR line leaves out the hyperfine field of that order, which would split it.", "The remaining notes are on the crystal's structure and ground state.", "The ground state's moments on neptunium are the spins alone, without the orbital moments that spin–orbit coupling brings. The real moments on neptunium, and their order, may be quite different, or they may vanish.", "With spin–orbit coupling a gap in r²SCAN+U is usually too narrow, so it needn't be nearer the real one than the gap without.", "r²SCAN+U can choose the wrong magnetic order, or give one to a crystal that really has none."], "caution": "Some of these results are doubtful; see the notes after them.", "values": {"sites": {"Rb1": {"Vzz_1e21_V_per_m2": 5.94, "asymmetry": 0.75, "Vzz_axis": "at 87° to its shortest bond (to F)", "isotope": "87Rb", "quadrupole_coupling_size_MHz": 19.2, "highest_NQR_line_MHz": 10.5}, "Rb2": {"Vzz_1e21_V_per_m2": 6.27, "asymmetry": 0.48, "Vzz_axis": "at 79° to its shortest bond (to F)", "isotope": "87Rb", "quadrupole_coupling_size_MHz": 20.3, "highest_NQR_line_MHz": 10.5}, "Rb3": {"Vzz_1e21_V_per_m2": -6.25, "asymmetry": 0.45, "Vzz_axis": "at 22° to its shortest bond (to F)", "isotope": "87Rb", "quadrupole_coupling_size_MHz": 20.2, "highest_NQR_line_MHz": 10.4}, "Np": {"Vzz_1e21_V_per_m2": null}, "F1": {"Vzz_1e21_V_per_m2": 0.84, "asymmetry": 0.98}, "F2": {"Vzz_1e21_V_per_m2": 4.85, "asymmetry": 0.3}, "F3": {"Vzz_1e21_V_per_m2": 4.78, "asymmetry": 0.5}, "F4": {"Vzz_1e21_V_per_m2": 3.04, "asymmetry": 0.77}, "F5": {"Vzz_1e21_V_per_m2": 3.04, "asymmetry": 0.88}, "F6": {"Vzz_1e21_V_per_m2": 3.87, "asymmetry": 0.64}, "F7": {"Vzz_1e21_V_per_m2": -3.16, "asymmetry": 0.52}}}, "structure": {"cell": {"a": 8.201, "b": 13.201, "c": 10.826}, "sites": [["Rb", "4a", 0, 0.0796, 0], ["Rb", "8b", 0.2472, 0.3965, 0.1909], ["Rb", "8b", 0.2446, 0.1412, 0.3423], ["Np", "4a", 0, 0.3386, 0.5384], ["F", "4a", 0, 0.0193, 0.2529], ["F", "4a", 0, 0.1584, 0.5142], ["F", "4a", 0, 0.2545, 0.7329], ["F", "4a", 0, 0.3015, 0.3364], ["F", "4a", 0, 0.4518, 0.692], ["F", "8b", 0.1716, 0.4603, 0.4674], ["F", "8b", 0.2394, 0.2183, 0.064]], "relaxed_in": "r²SCAN+U (U = 1 eV on Np)", "starting_structure": "a guess, made by putting other elements into another crystal's structure, and relaxing or resizing it with learned potentials"}, "ground_state": {"method": "r²SCAN+U", "program": "dft", "energy_above_hull_meV_per_atom": 0, "magnetic_order": "ferromagnetic", "kind_of_order_is_decided_in_this_method": false}, "notes_on_the_results": {"notes": ["In 10²¹ V/m², Vzz comes out as −11.6 (asymmetry 0.49) at Np. That isn't given as a value, since the f shell may be partly filled, and this calculation can't be relied on for which of its orbitals are filled.", "Where the asymmetry is near 1, Vzz's sign and axis say little.", "The remaining notes are on the crystal's structure and ground state.", "The magnetic order is undecided, since the lowest states are too close to rank with confidence.", "The electrons with a U may settle in several states, and this is the lowest that a search found in this cell."]}, "run_times": {"this_property": ["r²SCAN+U single point with electric field gradients (30 atoms, 72 k-points, spin-polarised): 41 s on 16 vCPUs (AMD EPYC)."]}}